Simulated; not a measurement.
{"formula": "Ca2AgGe", "space_group": "P4/mmm", "property": "orbital make-up of the electronic states", "method": {"name": "r²SCAN, with Löwdin's projections of the states", "program": "our DFT code", "known_error": "In our tests on 61 crystals, our DFT code and VASP agreed within 0.05 eV on a centre and 1 point on a share nine times in ten, but another choice of orbitals often changes a share by 10 to 60% of itself, and typically moves a centre by 0.1 eV, or by 0.3 for an early metal's d and 0.7 for a metal's p."}, "notes": ["Our DFT code projects the states on free atoms' orbitals, made orthogonal by Löwdin's method, and our own script averages over energy, so counts and shares are approximate.", "A shell's centre is the mean energy of the middle 80% of its filled states, over all its element's atoms, and its marks are the means around their 10% and 90% points. Its count includes its share of the bonds, so a formally empty shell has one too.", "Energies are from the Fermi level, and states are counted down to −12 eV, or −17 for Ge 4s and Ge 4p. A shell may have gaps between its marks, so its centre is a mean and needn't be a level. Weight in a distant band can pull a mark far out, and the centre too.", "Densities of states are of both spins, and are converged to about 5%, except beside narrow peaks and in dips. Those at the Fermi level are averaged over about 0.1 eV, so beside a steep edge they take in its tail.", "The rest of the states lies in shells that aren't named, such as most elements' outer s, or in no orbital, as between the atoms. Most metals' empty p shells aren't projected on, so their neighbours' counts and shares take in part of that weight.", "The empty d shell of Ca is projected on for the shares, and not for the counts.", "The d shell of Ca is wide enough to take in part of the neighbours' states, so its weight at the Fermi level can be too high."], "caution": "The crystal's structure or ground state is in some doubt; see the notes after the results.", "values": {"filled_shells": {"Ag 4d": {"electrons_per_atom": 9.9, "centre_eV": -4.87, "lower_mark_eV": -5.1, "upper_mark_eV": -4.6}, "Ge 4s": {"electrons_per_atom": 1.8, "centre_eV": -7.92, "lower_mark_eV": -8.7, "upper_mark_eV": -5.1}, "Ge 4p": {"electrons_per_atom": 3.9, "centre_eV": -1.58, "lower_mark_eV": -3.5, "upper_mark_eV": -0.5}}, "states_at_the_fermi_level_per_eV_per_atom": 0.37, "mean_states_per_eV_per_atom_in_ranges_from_the_fermi_level": {"−1.5 to 0 eV": 0.54, "−0.3 to 0 eV": 0.41, "0 to 0.3 eV": 0.25, "0 to 1.5 eV": 0.37}, "shares_at_the_fermi_level_percent": {"Ge 4p": 42, "Ca 3d": 34, "Ag 4d": 2, "Ge 4s": 2, "the rest": 20}, "states_at_the_fermi_level_per_eV_per_atom_of_its_element": {"Ca 3d": 0.25, "Ag 4d": 0.03, "Ge 4s": 0.027, "Ge 4p": 0.61}}, "structure": {"cell": {"a": 5.247, "c": 3.491}, "sites": [["Ca", "2e", 0, 0.5, 0.5], ["Ag", "1a", 0, 0, 0], ["Ge", "1c", 0.5, 0.5, 0]], "relaxed_in": "r²SCAN", "starting_structure": "a calculated one from the Alexandria database"}, "ground_state": {"method": "r²SCAN", "program": "our DFT code", "energy_above_hull_meV_per_atom": 76, "magnetic_order": "none"}, "notes_on_the_results": {"notes": ["Within 1.5 eV of the Fermi level the density of states, per eV and atom and averaged over about 0.1 eV, is highest (0.70) at −1.35 eV. It stays above half of that from −2.28 to +0.03 eV, which reaches beyond those 1.5 eV. Within 1.5 eV of the Fermi level it is lowest (0.21) at +0.30 eV.", "The remaining notes are on the crystal's structure and ground state.", "Another structure of this formula, one from the Materials Project in space group Fm-3m, lies 29 meV per atom below the crystal."]}, "run_times": {"this_property": ["Our DFT code, r²SCAN single point with density of states, 2 runs (4 atoms, 490 k-points, 3,211-point k-mesh for the density of states): 17 to 34 s each on 4 vCPUs.", "Of these, the runs added for the analysis of the shells (methods run: r²SCAN) used 2.3 vCPU-minutes.", "Of these, the runs added for the analysis of the Fermi level (methods run: r²SCAN) used 68 vCPU-seconds.", "A calculation may also rest on runs that weren't added for it."]}}